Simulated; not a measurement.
{"formula": "Zr3IrPd2", "space_group": "Cmmm", "property": "Bader charges", "method": {"name": "r²SCAN, with Bader's analysis of the density", "program": "our DFT code", "known_error": "In our tests on over 100 crystals, our DFT code's and VASP's mean charges of an element differed by 0.01 e in the median, and by about 0.3 e at most, in perchlorates, where our DFT code's match a calculation with all the electrons."}, "notes": ["Sites are numbered by element in the order of the structure's list, and are given only where an element's atoms differ by 0.05 e or more.", "A Bader charge is not an oxidation state: in a salt it's usually smaller, and in an alloy it also counts how the atoms share the space.", "Our own script averages the atoms' charges, and gives any maximum of the density on a bond between two like atoms of a non-metal or metalloid to those atoms.", "Electrons between the atoms, as in an electride, count as an atom's unless the density has a maximum there.", "The values leave out spin–orbit coupling."], "structure": {"cell": {"a": 4.731, "b": 14.935, "c": 3.122}, "sites": [["Zr", "2a", 0, 0, 0], ["Zr", "4i", 0, 0.3439, 0], ["Ir", "2c", 0.5, 0, 0.5], ["Pd", "4j", 0, 0.1859, 0.5]], "relaxed_in": "r²SCAN", "starting_structure": "a calculated one from the Alexandria database"}, "values": {"mean_charges_e": {"Zr": 1.55, "Ir": -2.07, "Pd": -1.3}, "charges_of_unlike_sites_e": {"Zr1": 1.48, "Zr2": 1.59}, "mean_basin_volumes_Å3": {"Zr": 14.0, "Ir": 25.0, "Pd": 21.6}}, "ground_state": {"method": "r²SCAN", "program": "our DFT code", "energy_above_hull_meV_per_atom": 85, "magnetic_order": "none"}, "run_times": {"this_property": ["Our DFT code, r²SCAN single point with Bader charges (6 atoms, 768 k-points): 27 s on 4 vCPUs (AMD EPYC)."]}}